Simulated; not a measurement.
{"formula": "RhIrO4", "space_group": "I4_1md", "property": "optical response and colour of a metal", "method": {"name": "r²SCAN", "program": "dft", "known_error": "In our tests on 21 metals, its reflectance near 633 nm missed the measured one by 4 percentage points in the median, but by 19 to 28 in copper, TiN and AuAl₂, and in an earlier test by 38 in VN."}, "notes": ["The spectrum is that of independent particles, without local fields or spin–orbit coupling. The free electrons' damping isn't calculated, but taken as 0.1 eV. The transitions between bands are smeared by 0.1 eV, and their lifetimes, which would smooth peaks and dips, are left out.", "A reflectance is a flat surface's at normal incidence, and the colour is that of its mirror reflection in daylight. They and ε are means over polarisations. The film is free-standing and has that mean ε, and the sunlight is AM1.5G. The sphere is far smaller than the wavelength, and a value for a range is a mean over photon energy. The dip is the lowest clear local minimum from 390 to 750 nm, and its place is only rough.", "Correlation, which makes the electrons of a narrow d band heavier, is left out, so the real plasma energies are probably lower.", "The lowest plasmon is taken as the first energy at which ε₁ rises through zero with an ε₂ under 2, or under 5 if that zero is sharp. The strongest peak of energy loss can lie far higher. Over 8 eV ε₁ often grazes zero, so the plasmon can be many eV wide, and another zero could have counted. Its energy hasn't been tested against measurement."], "values": {"unscreened_plasma_energy_of_free_electrons_eV": 3.25, "least_unscreened_plasma_energy_over_polarisations_eV": 2.93, "polarisation_of_plasmon_and_onset": "across c", "lowest_plasmon_eV": 8.19, "interband_onset_eV": null, "reflectance_percent": {"450 nm": 26, "550 nm": 22, "633 nm": 23, "650 nm": 24}, "permittivity_at_633_nm": {"ε1": 3.0, "ε2": 4.2}, "dip_in_reflectance": {"wavelength_nm": 580, "reflectance_percent": 22}, "interband_ε2": {"0.5 eV": 26, "0.75 eV": 11, "1 eV": 9.3, "1.25 eV": 6.7, "1.5 eV": 6.1, "2 eV": 3.9, "3 eV": 6.3, "5 eV": 6.8}, "colour_CIELAB": {"L*": 55, "a*": 2, "b*": -5, "C*": 6}, "sunlight_absorbed_by_an_opaque_piece_percent": 62, "daylight_through_a_10_nm_film_percent": 63, "width_of_hyperbolic_range_eV": 0.0, "absorption_of_a_small_sphere_in_water_um2_per_um3": {"400 to 700 nm": 14, "700 to 1350 nm": 16}, "mean_interband_ε2_from_800_to_2500_nm": 10}, "structure": {"cell": {"a": 6.35, "c": 6.245}, "sites": [["Rh", "4a", 0, 0, 0], ["Ir", "4a", 0, 0, 0.498], ["O", "8b", 0, 0.1911, 0.2505], ["O", "8b", 0, 0.1942, 0.7473]], "relaxed_in": "r²SCAN", "starting_structure": "a calculated one from the Open Quantum Materials Database"}, "ground_state": {"method": "r²SCAN", "program": "dft", "energy_above_hull_meV_per_atom": 6, "magnetic_order": "none"}, "notes_on_the_results": {"notes": ["The free electrons' plasma energy is 3.25 eV (3.4 across c and 2.9 along c). The plasmon is given for light polarised across c, where the crystal conducts best. That polarisation's ε₁ first rises through zero at 1.50 eV, but with an ε₂ of 4.5 that is too damped to count as a plasmon. With such a loss a zero counts only if its width is under a fifth of its energy, and this one's width is 0.76 eV. The lowest zero that is sharp, or has little loss, is the plasmon at 8.19 eV.", "Up to 8 eV, the mean ε₂ of the transitions between bands has local peaks of 6.3 at 3.0 eV and 9.4 at 6.5 eV. For light polarised across c, the ε₂ of the transitions between bands is already over 1 at 0.3 eV, the lowest energy that is looked at, so no onset is given. A clear window, in which it stays under 1 just above the plasmon, is looked for only where the plasmon lies under 5 eV.", "At 633 nm, depending on the polarisation, it reflects 20% across c and 29% along c, a contrast of 9 points.", "Between 0.5 and 5 eV, a small sphere of it in water absorbs with its most prominent peak at 1.44 eV, where its cross-section for each volume is 20 μm² per μm³ and ε is −0.66 + 5.0i for the polarisation that absorbs most. By 5 eV that cross-section has risen further, to 32. The sphere's plasmon needs ε₁ near −3.5 and a small ε₂.", "From 7.46 eV to 7.91 eV, ε₁ is negative for one polarisation and positive for another, and that is the widest of several such stretches. But to count as hyperbolic it has to be larger in size than ε₂ in both, and no such range is 0.05 eV wide. Within that stretch it comes nearest at 7.80 eV, where ε is −0.57 + 3.9i across c and 0.70 + 5.6i along c.", "The remaining notes are on the crystal's structure and ground state.", "The crystal lies 6 meV per atom above another structure of this formula, one from OQMD in space group Cmmm."]}, "run_times": {"this_property": ["r²SCAN single point with independent-particle optics (12 atoms, 8×8×8 k-mesh, 122 bands, k·p interpolation between the k-points): 93 s on 4 vCPUs (AMD EPYC)."]}}